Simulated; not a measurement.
{"fragment": "CH3CH2CH2CH", "formula": "C4H8", "face": "TiN(100)", "about": "Part of a network of reactions for the thermal atomic layer deposition of TiN on itself. The slab was cut from the crystal at rev-vdW-DF2's lattice (a = 4.230 Å), and is 6.4 Å thick, with its lowest 50% of atoms held and N and Ti outermost. In rev-vdW-DF2 it had the lowest surface energy of 6 endings with the film's own formula, of 6 low-index faces that aren't polar, each in its smallest cell. In rev-vdW-DF2's tests of this slab with Cl, CO and an adatom, a finer k-mesh than the energies' moved an energy of adsorption by up to 0.03 eV (1.4%), a wider cell (where the site was the same) by 0.010 eV (0.5%), and more held layers by 0.12 eV (6.2%), where the percentages are of those energies' mean size. Its low work function can bring the program's warning of density in the vacuum, but 7.5 Å more vacuum moved the energies of NH₃, NH₂ and Br by under 0.001 eV (0.1% of their binding). Vibrations are taken on a rigid slab, so by the reduced mass the stretch of a bond to one of its N, other than H's, can be a quarter or more too low.", "method": "Plane-wave PAW DFT. rev-vdW-DF2 made the structures and vibrations, from starts that learned potentials proposed, and r²SCAN+rVV10, optB88-vdW and RPBE are single points on those structures. optB88-vdW is close kin to rev-vdW-DF2, so their agreement shows little, and RPBE has no dispersion, so it binds large fragments too weakly. A star marks what is adsorbed. Each fragment is alone in its cell on a clean face, where a film that grows is crowded and rough. Energies are electronic, with no zero-point energy unless they say so. The slab is Ti48N48, with its lowest 48 atoms held, in a cell of 1.07 nm² by 25 Å, with a dipole correction. Its k-mesh is 2×2 shifted for structures and 3×3 for energies, which are extrapolated from a Gaussian smearing of 0.2 eV. Each energy had a search for lower electronic states. rev-vdW-DF2's also tested for a magnet, and the other methods have spin only where it found one. Free molecules and solids were relaxed in rev-vdW-DF2 too, in cells and meshes of their own, and each method has one cutoff for them and the slab. Atoms count as bonded within 1.22 times the sum of their covalent radii plus 0.1 Å, and hollows of different stacking aren't told apart. Wavenumbers are with the slab held still, so by the reduced mass the stretch of a bond to one of its atoms is too low, by up to about half where that atom is much the lighter.", "search": "The learned potential PET-MAD relaxed 112 starts, which were made by docking it at random sites. It then tried 64 changes to the lowest. Another learned potential relaxed 144 more starts. DFT relaxed 5 of the proposed structures.", "known_errors": ["Against 9 binding energies of H, O and small molecules on Ru, Rh and Ir, derived from measurements, the mean absolute error was 0.33 eV (29% of the mean size) in rev-vdW-DF2, 0.49 (43%) in r²SCAN+rVV10, 0.33 (29%) in optB88-vdW and 0.29 (25%) in RPBE. In rev-vdW-DF2, all of them were too strong. RPBE's error is mostly that of NH₃ and two alkanes, which it binds too weakly or not at all. In rev-vdW-DF2, 7 differences between them of over 0.2 eV (0.61 on average) were 25% off, and 100% had the right sign. So rev-vdW-DF2 missed our pass mark (0.2 eV and 25%, with differences under 50% off and 85% right in sign). Trends between faces are barely tested. No measured case had a halogen, a precursor or a large ligand, or was on Mo or a compound.", "A random 75 early fragments were searched again, about three times as hard and from another seed. In rev-vdW-DF2 that found a state over 0.1 eV lower (3% of a mean formation energy) in 6 of them, by at most 0.8 eV. The larger ones among them had had about 50 to 65 starts on PET-MAD, where later ones have 112."], "first_starts_that_became_something_else_on_PET-MAD": {"CH3CH2CHCH2*": 4}, "formation_energy_eV": {"reaction": "4 CH4(g) → CH3CH2CH2CH* + 4 H2(g)", "rev-vdW-DF2": 3.46, "r²SCAN+rVV10": 3.74, "optB88-vdW": 3.42, "RPBE": 4.88, "range": "1.46 eV, 38% of their mean size (0.32 eV without RPBE)", "signs": "agree"}, "in_rev-vdW-DF2": {"bonded": "C to 1 N and 2 Ti", "bonds_to_the_slab_Å": {"C1–N(s)": [1.46], "C1–Ti(s)": [2.18, 2.61]}, "own_bonds_Å": {"C1–C3": 1.52, "C3–C6": 1.53, "C6–C9": 1.53}, "bader_charge_e": -0.13, "bader_charges_e": {"C1": -0.01, "C3": 0.05, "C6": 0.06, "C9": 0.03}, "work_function_eV": {"clean": 3.17, "with_it": 2.97}, "d_band_centre_of_the_bonded_atoms_when_clean_eV": 0.79, "largest_move_of_a_slab_atom_Å": 0.13, "wavenumbers_cm-1": "28 67 113 147 191 239 285 406 556 609 687 786 862 874 1016 1036 1064 1074 1196 1246 1265 1307 1358 1372 1384 1426 1445 1449 2608 2802 2845 2929 2935 2951 2998 3009", "poses_and_their_eV_above_it_on_the_structures_mesh": [["C to 1 N and 2 Ti", 0.0], ["C to 1 N and 2 Ti", 0.02], ["C to 1 N and 2 Ti", 0.07]], "structure_Å": "C1 0.00 0.00 1.40; H2 1.04 0.24 1.79; C3 -1.00 0.33 2.50; H4 -2.03 0.07 2.19; H5 -0.81 -0.33 3.36; C6 -0.98 1.79 2.98; H7 -1.14 2.48 2.12; H8 0.02 2.03 3.37; C9 -2.06 2.10 4.02; H10 -1.95 1.45 4.90; H11 -2.01 3.14 4.35; H12 -3.06 1.92 3.60; Ti(s) 0.11 -1.61 -0.05; Ti(s) 1.85 0.99 -0.15; N(s) -0.30 0.56 0.09"}, "run_times": ["a search for a fragment's poses with the learned potential PET-MAD (108 atoms): 383 s on 16 vCPUs (AMD EPYC).", "relaxations with a learned potential, and not DFT (108 atoms): 25 s on one shared H100.", "rev-vdW-DF2 relaxation of a slab, 6 runs (96 to 108 atoms): 72 to 227 s each on 16 vCPUs (AMD EPYC, Intel Xeon).", "rev-vdW-DF2 single point on a slab, with a search for lower electronic states, 3 runs (96 to 108 atoms): 53 to 534 s each on 16 vCPUs (AMD EPYC, Intel Xeon).", "r²SCAN+rVV10 single point on a slab, with a search for lower electronic states, 2 runs (96 to 108 atoms): 141 to 369 s each on 16 vCPUs (AMD EPYC, Intel Xeon).", "optB88-vdW single point on a slab, with a search for lower electronic states, 2 runs (96 to 108 atoms): 53 to 79 s each on 16 vCPUs (AMD EPYC, Intel Xeon).", "RPBE single point on a slab, with a search for lower electronic states, 2 runs (96 to 108 atoms): 125 to 171 s each on 16 vCPUs (Intel Xeon).", "rev-vdW-DF2 force constants of an adsorbate by finite differences in the DFT code, 2 runs (108 atoms): 677 to 1,584 s each on 16 vCPUs (AMD EPYC, Intel Xeon)."]}